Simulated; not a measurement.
{"subject": "InP with Sn on 3.12% of the In sites (6.1×10²⁰ cm⁻³)", "series": ["Dopants on 3.12% of the In sites of InP (6.1×10²⁰ cm⁻³)", "Sn on In in InP"], "host": {"name": "InP", "space_group": "F-43m", "conventional_vectors_ang": {"a": [5.886, 0.0, 0.0], "b": [0.0, 5.886, 0.0], "c": [0.0, 0.0, 5.886]}, "about": "Its lattice was relaxed beforehand in our DFT code, with r²SCAN+rVV10.", "conduction_edge_at": "Γ", "valence_edge_at": "Γ"}, "cell": {"about": "One neutral dopant in a periodic cell with the undoped lattice, so the dopants form an ordered array, all of them substitutional, with no pairs, clusters or compensating defects. It doesn't show whether so much can be dissolved, or how much of it would be active in a real sample. In particular, one neutral dopant can't form a negative DX centre by taking another's electron.", "formula": "In31P32Sn", "nearest_dopants_apart_ang": 11.8, "vectors_ang": [[11.771, 0.0, 0.0], [0.0, 11.771, 0.0], [0.0, 0.0, 11.771]]}, "structure": {"method": "r²SCAN in VASP 6.6.1 (our patched build), on a k-mesh of 3×3×3, through Γ, with our own optimiser. PBEsol first relaxed 6 starts with no symmetry in a cell of 64 atoms: the dopant on its site, with its neighbours moved out or in, with a bond broken in either of two ways, and shaken. r²SCAN then relaxed the lowest few there, each with the symmetry that it nearly had, and the best once more with no symmetry and a bond stretched. A form with less symmetry is taken only if it's lower by about 0.03 eV. In r²SCAN, a dopant whose valence differs from the replaced atom's began with a moment, and unless one is given lost it, or was lower without it. A hybrid's own relaxation, which wasn't run, might trap a carrier that this leaves free.", "site": "In site, beside 4 P", "point_group": "-43m", "keeps_the_site's_symmetry": true, "dopant's_move_ang": 0.0, "bonds_ang": ["P 2.575", "P 2.575", "P 2.575", "P 2.575"], "the_replaced_atom's_bonds_ang": ["P 2.549", "P 2.549", "P 2.549", "P 2.549"], "atoms_near_the_dopant_ang": ["Sn 0.000 0.000 0.000", "P 1.487 1.487 1.487", "P 1.487 -1.487 -1.487", "P -1.487 1.487 -1.487", "P -1.487 -1.487 1.487", "In -0.008 2.954 2.954", "In 0.008 2.954 -2.954", "In 0.008 -2.954 2.954", "In -0.008 -2.954 -2.954", "In 2.954 -0.008 2.954", "In 2.954 0.008 -2.954", "In 2.954 2.954 -0.008", "In 2.954 -2.954 0.008", "In -2.954 0.008 2.954", "In -2.954 -0.008 -2.954", "In -2.954 2.954 0.008", "In -2.954 -2.954 -0.008"]}, "lattice_strain": {"method": "r²SCAN in VASP 6.6.1 (our patched build): the doped cell's stress, less the undoped cell's and corrected for the plane waves' cutoff and the forces left on its atoms, over the host's stiffness. This is the strain that would free the cell, to first order, averaged over the dopant's orientations. It includes the free carriers' own effect. The bands below are at the undoped lattice, and the gap's further change is the undoped host's under this strain, in r²SCAN.", "known_error": "Against measured lattices, for 17 dopants in Si, Ge, diamond, GaAs, GaSb and two oxides, the median error in the strain over the dopants' density was 0.25 Å³, or 9%, with every sign right, which passed our check. In those oxides, Nb's in SrTiO₃ was 1% too large, and Sn's in In₂O₃ 37% too small. It has no layered host. ", "mean_linear_strain_percent": 0.175, "linear_strain_over_the_dopants'_density_ang3": 2.86, "gap's_further_change_eV": -0.031}, "bands": {"method": "Each method is a self-consistent run in VASP 6.6.1 (our patched build) on the structure above, with a Gaussian smearing of 0.08 eV and no spin–orbit coupling. Our own script unfolds its orbitals by projecting them on the host's Bloch states. A doped cell's band edge is where most of the weight of the host's edge state has gone, so the dopant's own states may lie in the gap beyond it. Where the dopant splits degenerate states, an edge or valley is the mean of those that fold onto one k-point of the cell. Changes are from the same cell with no dopant, and an edge's own shift is against the mean potential at the cores of the host's atoms beyond the dopant's neighbours. A share on an atom is that of the weight within all the atoms' spheres. Carriers count as free where over half of their orbital (or 35%, if that gives a whole number of them) lies on the host's few states nearest the edge, or nearly all on its nearest dozen, and the edge itself holds some. Two filled orbitals that share one such state evenly count as one. The plane waves reach 330 eV, with the PAW files In_d_GW, P_GW and Sn_d. The undoped host's Fermi surface for that many carriers comes from fine k-meshes of its primitive cell, in the same method, at 0 K, and gives the rigid bands' values. The unfolded band's shift and slope at 4 pairs of k-points then give the values with the dopant, and those with the same carriers in a uniform background in its place. Those points lie away from the array's Bragg planes, on HSE06's surface for the nearest of 0.5, 1, 2 or 3 carriers in the cell. An ordered array also slows an orbital just by mixing in the host's states that it folds nearby, as a random alloy wouldn't. So the slope is divided by that which the same mixture of up to 14 of the nearest would have in the rigid bands. The Fermi level and the edges keep the array's repulsion between those states, except among nearly level ones, whose mean is taken. The optical mass is ne²/ε₀ωp², with ωp unscreened, so a measured plasma edge lies lower by about √ε∞. It has no enhancement by phonons. None of these functionals has the carriers' dynamical screening, which narrows a real doped crystal's gap, and only the hybrid has part of their exchange. The absorption edge is the lowest vertical transition that the carriers don't block, whether or not it's allowed, with no excitons or band tails. The band that holds no carriers is taken to shift as its edge does.", "known_error": "The masses missed our check against measured plasma energies: for 10 pairs of host and dopant, HSE06's median error was 32%, and the meta-GGAs' 19 to 34%. In HSE06, Mo in In₂O₃ got no mass, and counts as a miss. P in Ge was within 1%, Sn in In₂O₃ about 10% too light, C in GaAs 45% too heavy, and Nb in SrTiO₃ 65% too light. Two labs' masses for Al in ZnO themselves differ by a factor of 1.8. The rise of the absorption edge, or of the Fermi level over the valence edge, missed our check: for 10 donors in oxides and GaN, HSE06's was always above the measured one, by a median of 0.24 eV, or 82%, and the meta-GGAs' by 0.23 to 0.29 eV. It had the right order in 39 of the 41 pairs of one lab's samples that differ by over 0.05 eV. The gap's narrowing by carriers missed our check: for Si in β-Ga₂O₃ and Zn in GaAs, HSE06 gave only about 12% of that inferred from measurements, and the meta-GGAs about 5%. Which of a dopant's carriers are bound, and its own levels, weren't checked against measurements, and one dopant in a cell can't be a mixture of charge states. Mo on 6.25% of In₂O₃'s In sites has no free electrons here in HSE06, though measured Mo-doped films have 2 to 5×10²⁰ cm⁻³. In our tests on F in ZnO and Al in Si, a cutoff of 620 eV with finer grids moved the meta-GGAs' change of gap, Fermi level and mass by at most 1%. For Al in 54 atoms of Si, a finer k-mesh moved HSE06's by 3%, 1% and under 1%. The array's shape matters. For 147 dopants in two shapes of cell, scaled to one concentration, r²SCAN's change of gap differed by a median of 0.012 eV (28% of it), and for one in ten by over 0.04 eV, or more than its own size. Between two shapes of cell, for 120 donors and acceptors in r²SCAN, the dopant's effect on the Fermi level differed by a median of 0.006 eV (2% of its depth), and for one in ten by over 0.04 eV (9%). Its effect on the mass differed by under 4% of the mass for nine in ten. ", "r²SCAN, a meta-GGA": {"k_mesh": "6×6×6, shifted off Γ", "spin": "It was started with a moment, and lost it.", "outcome": "Each dopant gives 1 free electron to the host's conduction band, or 6.1×10²⁰ cm⁻³.", "gap_change_eV": -0.08, "conduction_edge": {"shift_eV": -0.116, "weight_kept_percent": 91, "on_the_dopant_percent": 4.7, "split_between": [{"shift_eV": -0.116, "weight_percent": 91}, {"shift_eV": 0.454, "weight_percent": 8}]}, "valence_edge": {"shift_eV": -0.036, "weight_kept_percent": 100, "on_the_dopant_percent": 0.5}, "free_electrons": {"with_the_dopant": {"fermi_level_above_the_conduction_edge_eV": 0.952, "fermi_level_above_the_valence_edge_eV": 1.947, "optical_mass_in_electron_masses": 0.281, "unscreened_plasma_energy_eV": 1.73}, "undoped_in_a_uniform_background": {"gap_change_eV": -0.01, "fermi_level_above_the_conduction_edge_eV": 0.919, "absorption_edge's_rise_eV": 0.979, "optical_mass_in_electron_masses": 0.268, "unscreened_plasma_energy_eV": 1.78}, "undoped_with_rigid_bands": {"fermi_level_above_the_conduction_edge_eV": 0.92, "absorption_edge's_rise_eV": 0.99, "optical_mass_in_electron_masses": 0.269, "unscreened_plasma_energy_eV": 1.77, "states_at_the_fermi_level_per_eV_cm3": 3.7e+21}, "rigid_bands'_change_with_spin_orbit_coupling": {"fermi_level's_depth_eV": -0.003, "optical_mass_percent": 1}}, "band_at_the_fermi_surface": {"slope_over_the_undoped_band's": 0.96, "at_each_pair_of_k_points": [0.93, 0.97, 0.9, 1.0], "with_only_the_seven_nearest_put_down_to_the_array": 0.96, "with_the_array's_own_slowing": 0.96, "weight_kept_percent": 95, "on_the_dopant_percent": 5.4, "mostly_in_its_shell": "s", "on_the_replaced_atom_when_undoped_percent": 1.9}, "notes": ["The dopant's effect on the Fermi level's depth is uncertain. Against the uniform background it's +0.03 eV by the sampled k-points, but -0.09 eV by the two cells' own k-meshes, of a depth of 0.95 eV.", "It may also have a state with a moment, as another method does. Their energies weren't compared."]}, "TASK, a meta-GGA made for band gaps": {"k_mesh": "6×6×6, shifted off Γ", "spin": "It was started with a moment, and the array's moments are all parallel. An edge's level is the two spins' mean.", "outcome": "The dopant mixes so strongly with the host's conduction band that its electrons are neither clearly free nor clearly bound, so they are given no number, Fermi level or mass.", "moment_bohr_magnetons": {"cell": 0.68, "in_the_dopant's_sphere": 0.12, "in_its_neighbours'": 0.22}, "conduction_edge": {"note": "It isn't well defined, since the dopant spreads its weight over levels that lie well apart.", "split_in_the_majority_spin_between": [{"shift_eV": -0.258, "weight_percent": 63}, {"shift_eV": 0.205, "weight_percent": 34}]}, "valence_edge": {"shift_eV": -0.027, "weight_kept_percent": 100, "on_the_dopant_percent": 0.5, "minority_spin_over_majority_eV": 0.014}}, "LAK, a meta-GGA made for gaps and bonding": {"k_mesh": "6×6×6, shifted off Γ", "spin": "It was started with a moment, and the array's moments are all parallel. An edge's level is the two spins' mean.", "outcome": "The dopant mixes so strongly with the host's conduction band that its electrons are neither clearly free nor clearly bound, so they are given no number, Fermi level or mass.", "moment_bohr_magnetons": {"in_the_dopant's_sphere": 0.1, "in_its_neighbours'": 0.18}, "conduction_edge": {"note": "It isn't well defined, since the dopant spreads its weight over levels that lie well apart.", "split_in_the_majority_spin_between": [{"shift_eV": -0.179, "weight_percent": 79}, {"shift_eV": 0.315, "weight_percent": 19}]}, "valence_edge": {"shift_eV": -0.031, "weight_kept_percent": 100, "on_the_dopant_percent": 0.5, "minority_spin_over_majority_eV": 0.009}, "conduction_band_at_the_level_that_one_electron_for_each_dopant_would_reach": {"slope_over_the_undoped_band's": 0.95, "at_each_pair_of_k_points": [0.93, 0.94, 0.89, 1.0], "with_only_the_seven_nearest_put_down_to_the_array": 0.95, "with_the_array's_own_slowing": 0.95, "weight_kept_percent": 94, "on_the_dopant_percent": 6.1, "mostly_in_its_shell": "s", "on_the_replaced_atom_when_undoped_percent": 1.9}}, "no_result": {"HSE06": "It wasn't run in this cell."}}, "run_times": ["PBEsol relaxation of a doped cell in VASP, 6 runs (64 atoms): 156 to 530 s each on 8 vCPUs (AMD EPYC, Intel Xeon).", "r²SCAN relaxation of a doped cell in VASP, 4 runs (64 atoms): 625 to 3,684 s each on 32 vCPUs (AMD EPYC).", "r²SCAN bands of the doped cell in VASP, 2 runs (64 atoms): 2,196 to 2,297 s each on 32 vCPUs (AMD EPYC).", "r²SCAN stress of the doped cell in VASP (64 atoms): 2,492 s on 32 vCPUs (AMD EPYC).", "r²SCAN stress of the undoped cell in VASP (64 atoms): 1,333 s on 32 vCPUs (AMD EPYC).", "r²SCAN bands of the undoped cell in VASP (64 atoms): 1,110 s on 32 vCPUs (AMD EPYC).", "r²SCAN bands of the undoped cell with carriers in a uniform background in VASP (64 atoms): 1,107 s on 32 vCPUs (AMD EPYC).", "TASK bands of the doped cell in VASP (64 atoms): 2,138 s on 32 vCPUs (AMD EPYC).", "TASK bands of the undoped cell in VASP (64 atoms): 1,241 s on 32 vCPUs (AMD EPYC).", "LAK bands of the doped cell in VASP (64 atoms): 2,767 s on 32 vCPUs (AMD EPYC).", "LAK bands of the undoped cell in VASP (64 atoms): 1,338 s on 32 vCPUs (AMD EPYC).", "LAK bands of the undoped cell with carriers in a uniform background in VASP (64 atoms): 945 s on 32 vCPUs (AMD EPYC)."]}